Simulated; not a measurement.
{"formula": "Ba3ZnTa2O9", "space_group": "P-3m1", "property": "lattice thermal conductivity", "of": {"temperature_K": 600}, "method": {"name": "the phonons' Boltzmann equation with three-phonon, four-phonon and isotope scattering, and wave-like tunnelling between branches, on forces from r²SCAN", "program": "The DFT code, phono3py 4.13 and FourPhonon 1.3, with our own scripts for the force constants", "known_error": "In our test of r²SCAN near 300 K on 7 crystals with such strongly damped phonons, it was typically a factor of 1.4 from the measured value, and mostly too low."}, "notes": ["The crystal is taken as perfectly ordered, and any mixing of its elements on one kind of site, as in a solid solution, would usually lower the conductivity, and greatly if their masses differ widely.", "The conductivity is a mean over directions, for the perfect lattice as it is at 0 K, whether or not that survives to this temperature.", "The force constants were fitted to the forces in 84 randomly displaced supercells, with Born charges found by perturbation theory with r²SCAN.", "The strongest bonds set the cubic forces' share, which says little of a loosely held atom.", "The carriers' medians are weighted by the heat that each mode carries, and that of the free path needn't be the product of the other two. These medians follow whichever modes still carry the heat, so more scattering can raise them.", "Branches are counted from the lowest at each wavevector.", "The phonons' mesh has 567 wavevectors, and a listed mode's share of the heat is that of all its equivalent wavevectors together. The modes nearest Γ also stand for the longer waves that the mesh misses, so their shares, and those of the lowest frequencies, depend on the mesh.", "Tunnelling between branches is in the conductivity, and is left out of the shares of the heat and of the medians.", "An element's sites are numbered in the order in which the structure lists them.", "Wavevectors q are in the reciprocal axes of the conventional cell.", "The values leave out spin–orbit coupling.", "The remaining notes are on the crystal's structure and ground state.", "In a wide-gap oxide of Ti, V, Nb, Ta, Mo or W, the gap in r²SCAN is typically 0 to 15% below the measured edge of absorption, by our tests.", "With spin–orbit coupling a gap in r²SCAN is usually too narrow, so it needn't be nearer the real one than the gap without."], "caution": "Some of these results are doubtful; see the notes after them.", "values": {"conductivity_W_per_m_K": 2.6, "conductivity_by_axis_W_per_m_K": {"a": 2.8, "b": 2.8, "c": 2.3}, "isotopically_pure_conductivity_W_per_m_K": 2.6, "conductivity_in_100_nm_grains_W_per_m_K": 2.4, "conductivity_by_axis_within_one_100_nm_grain_W_per_m_K": {"a": 2.5, "b": 2.5, "c": 2.0}, "frequency_below_which_heat_is_carried_in_100_nm_grains_cm-1": {"50%": 99, "90%": 365}, "percent_of_heat_by_the_lowest_three_branches_in_100_nm_grains": 47, "lattice_thermal_diffusivity_mm2_per_s": 0.93, "isochoric_heat_capacity_MJ_per_m3_K": 2.85, "heat_carriers": {"median_free_path_nm": 4.1, "median_speed_km_per_s": 2.5, "median_lifetime_ps": 2.3, "percent_of_heat_capacity_that_carries_half_the_heat": 2.2}, "frequency_below_which_heat_is_carried_cm-1": {"50%": 77, "90%": 354}, "percent_of_heat_by_frequency_cm-1": {"0 to 50": 30, "50 to 100": 27, "100 to 150": 11, "150 to 200": 6, "200 to 250": 5, "250 to 300": 5, "300 to 350": 5, "350 to 400": 6, "over 400": 4}, "percent_of_heat_by_branch": {"1": 12, "2": 20, "3": 22, "4": 2, "5": 1, "6": 1, "7 to 45": 42}, "modes_that_carry_the_most_heat": [{"branch": 3, "at": "q = (1/9, 0, 0)", "equivalent_wavevectors": 6, "frequency_cm-1": 42, "speed_km_per_s": 5.6, "lifetime_ps": 12, "percent_of_heat": 7.2}, {"branch": 3, "at": "q = (0, 0, 1/7)", "equivalent_wavevectors": 2, "frequency_cm-1": 40, "speed_km_per_s": 5.8, "lifetime_ps": 16, "percent_of_heat": 3.4}, {"branch": 3, "at": "q = (1/9, 0, 1/7)", "equivalent_wavevectors": 6, "frequency_cm-1": 56, "speed_km_per_s": 5.3, "lifetime_ps": 6.3, "percent_of_heat": 2.9}, {"branch": 2, "at": "q = (1/9, 0, 0)", "equivalent_wavevectors": 6, "frequency_cm-1": 23, "speed_km_per_s": 3.1, "lifetime_ps": 15, "percent_of_heat": 2.9}, {"branch": 1, "at": "q = (0, 1/9, 1/7)", "equivalent_wavevectors": 6, "frequency_cm-1": 33, "speed_km_per_s": 3.1, "lifetime_ps": 15, "percent_of_heat": 2.4}, {"branch": 2, "at": "q = (0, 1/9, 1/7)", "equivalent_wavevectors": 6, "frequency_cm-1": 34, "speed_km_per_s": 3.2, "lifetime_ps": 14, "percent_of_heat": 2.4}, {"branch": 2, "at": "q = (1/9, 0, 1/7)", "equivalent_wavevectors": 6, "frequency_cm-1": 33, "speed_km_per_s": 3.3, "lifetime_ps": 11, "percent_of_heat": 2.0}, {"branch": 3, "at": "q = (1/9, 1/9, 1/7)", "equivalent_wavevectors": 12, "frequency_cm-1": 77, "speed_km_per_s": 4.7, "lifetime_ps": 2.9, "percent_of_heat": 1.8}], "heat_capacity_weighted_anharmonic_linewidth_percent_of_frequency": 4.4, "cubic_forces_at_classical_thermal_displacements_percent_of_harmonic": 20, "four_phonon_percent_of_heat_carrying_phonons_scattering": 15, "tunnelling_percent_of_conductivity": 24}, "structure": {"cell": {"a": 5.784, "c": 7.115}, "sites": [["Ba", "1a", 0, 0, 0], ["Ba", "2d", "1/3", "2/3", 0.3384], ["Zn", "1b", 0, 0, 0.5], ["Ta", "2d", "1/3", "2/3", 0.8245], ["O", "3e", 0.5, 0, 0], ["O", "6i", 0.1724, 0.8276, 0.6765]], "relaxed_in": "r²SCAN", "starting_structure": "a calculated one from the Materials Project"}, "ground_state": {"method": "r²SCAN", "program": "dft", "energy_above_hull_meV_per_atom": 0, "magnetic_order": "none"}, "notes_on_the_results": {"notes": ["The conductivity would be 15% higher without four-phonon scattering, and unchanged in the relaxation-time approximation.", "Our own correction for the longest sound waves, which phono3py's mesh samples poorly, gives 9% of the conductivity.", "The grains' walls are taken to scatter every phonon. The conductivity in grains includes 0.65 W/(m K) of tunnelling, which was calculated again with the walls' scattering added to the modes' widths. The values by axis within one grain include tunnelling.", "Tunnelling isn't calculated again for the mean values without four-phonon scattering and with one isotope of each element, but is held at 0.65 W/(m K).", "By the fitted force constants, the lowest optical mode at Γ is 95 cm⁻¹, moving the atoms mostly along c, with 86% of its kinetic energy on Ba (70% on Ba1 and 16% on Ba2); and the lowest mode of the waves that double the cell, at A, is 51 cm⁻¹, moving the atoms mostly perpendicular to c, with 44% of its kinetic energy on Ta, 43% on Ba (25% on Ba1 and 19% on Ba2) and 13% on O. A mode can be low because its atoms are heavy, so these shares needn't show which atom is held most loosely.", "At 600 K its phonons are strongly damped. Heat then also shifts their frequencies, which is left out, and can change the value by a third or more.", "A separate calculation of its harmonic spectrum, by frozen waves, found no imaginary mode at its own wavevectors."]}, "run_times": {"this_property": ["Drawing of randomly displaced supercells: 2 s on 4 vCPUs (AMD EPYC).", "r²SCAN single point, 72 runs: from 7 s (75 atoms, 4 k-points) to 20 s (75 atoms, 9 k-points) on 16 vCPUs (AMD EPYC), summing to 13 min.", "r²SCAN single point, 16 runs (45 atoms): from 16 s (6 k-points) to 25 s (9 k-points) on 4 vCPUs (AMD EPYC), summing to 5.3 min.", "r²SCAN DFPT permittivity and Born charges with their ground state (15 atoms, 4×4×4 k-mesh, further k-points of its own for the field's response): 12 s on 16 vCPUs (AMD EPYC).", "phono3py and FourPhonon, phonon Boltzmann transport with three-phonon scattering and randomly sampled four-phonon processes, after a fit of force constants to given forces (15 atoms, 567 three-phonon q-points): 6.0 min on 16 vCPUs (AMD EPYC).", "Together these used 5.4 vCPU-hours."]}}